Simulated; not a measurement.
{"formula": "CuF2", "space_group": "Cmmm", "property": "Bader charges", "method": {"name": "r²SCAN+U (U = 3 eV on Cu), with Bader's analysis of the density", "program": "our DFT code", "known_error": "In our tests on over 100 crystals, our DFT code's and VASP's mean charges of an element differed by 0.01 e in the median, and by about 0.3 e at most, in perchlorates, where our DFT code's match a calculation with all the electrons."}, "notes": ["A Bader charge is not an oxidation state: in a salt it's usually smaller, and in an alloy it also counts how the atoms share the space.", "Our own script averages the atoms' charges, and gives any maximum of the density on a bond between two like atoms of a non-metal or metalloid to those atoms.", "The remaining notes are on the crystal's structure and ground state.", "In our tests on five chlorides and bromides, the gap in r²SCAN with a U was up to 1.5 eV too narrow. We have tested no fluoride, whose gap may be several eV too narrow.", "r²SCAN+U can choose the wrong magnetic order, or give one to a crystal that really has none."], "values": {"mean_charges_e": {"Cu": 1.45, "F": -0.72}, "mean_basin_volumes_Å3": {"Cu": 9.1, "F": 13.1}}, "structure": {"cell": {"a": 3.887, "b": 4.902, "c": 3.705}, "sites": [["Cu", "2a", 0, 0, 0], ["F", "2b", 0.5, 0, 0], ["F", "2d", 0, 0, 0.5]], "relaxed_in": "r²SCAN+U (U = 3 eV on Cu)", "starting_structure": "a calculated one from the Open Quantum Materials Database"}, "ground_state": {"method": "r²SCAN+U", "program": "our DFT code", "energy_above_hull_meV_per_atom": 104, "magnetic_order": "antiferromagnetic"}, "notes_on_the_results": {"notes": ["The remaining notes are on the crystal's structure and ground state.", "The crystal's relaxation began in space group P-1 with 3 atoms in the primitive cell, and ended within 0.03 Å of the higher symmetry of space group Cmmm.", "The crystal lies 104 meV per atom above another structure of this formula, a measured one (COD 1533167) in space group P2_1/c."]}, "run_times": {"this_property": ["Our DFT code, r²SCAN+U single point with Bader charges (6 atoms, 588 k-points, spin-polarised): 8 s on 16 vCPUs (AMD EPYC)."]}}